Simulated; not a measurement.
{"formula": "RbLiMoO4", "space_group": "Cc", "property": "phonon spectrum", "method": {"name": "harmonic phonons by finite displacements in r²SCAN", "program": "The DFT code for the forces and phonopy 4.13 for the dynamical matrices, with our own scripts for the force constants, their interpolation and the sums", "known_error": "In our tests of r²SCAN on insulators without moments, the highest optical frequency at Γ, without any longitudinal shift, was typically 1.3% from the measured one (91 crystals) and the entropy at 298 K 1.2% (62), with nine in ten within about 6 and 4%, but one soft polar mode was 30% too low. Those tests had phonopy's usual interpolation, and not this one, which hasn't been tested against measurement. It's least sure for the softest sound waves, which it can make too stiff or too soft, and so for the displacements, above all in layers, chains or molecules."}, "notes": ["The force constants are from frozen waves at 6 distinct wavevectors, on a superlattice that is at least 11 Å across. One further wave was calculated apart, and the interpolation doesn't use it.", "The LO–TO splitting is from Born charges and ε∞ found by perturbation theory with r²SCAN.", "The sums over the modes are given whether or not the crystal survives to each temperature, and leave out anharmonicity and thermal expansion.", "An instability between the calculated wavevectors could be missed, as could a weak one to a uniform strain.", "The Debye temperature is that of a Debye spectrum with the same mean frequency, and can lie far from the usual one, which rests on the sound waves.", "Wavevectors q are in the reciprocal axes of the conventional cell.", "The remaining notes are on the crystal's structure and ground state.", "In a wide-gap oxide of Ti, V, Nb, Ta, Mo or W, the gap in r²SCAN is typically 0 to 15% below the measured edge of absorption, by our tests."], "values": {"has_imaginary_modes": false, "highest_frequency_cm-1": 936, "optical_frequencies_at_gamma_cm-1": [48, 52, 65, 70, 79, 83, 84, 89, 93, 111, 123, 140, 143, 159, 188, 294, 312, 319, 322, 325, 333, 335, 335, 341, 343, 441, 442, 452, 463, 480, 498, 835, 836, 840, 846, 852, 917, 931, 934], "frequencies_at_zone_boundary_cm-1": {"q = (1/2, 1/2, 1/2)": [29, 41, 52, 55, 64, 70, 72, 79, 81, 84, 110, 117, 121, 131, 134, 147, 153, 165, 295, 303, 307, 311, 319, 326, 332, 339, 342, 361, 447, 455, 458, 471, 485, 497, 843, 846, 850, 854, 908, 913, 935, 935], "q = (0, 0, 1/2)": [34, 34, 35, 35, 65, 65, 75, 75, 86, 86, 98, 98, 110, 110, 131, 131, 180, 180, 306, 306, 320, 320, 327, 327, 338, 338, 345, 345, 442, 442, 464, 464, 498, 498, 836, 836, 848, 848, 919, 919, 932, 932], "q = (1/2, 1/2, 0)": [39, 51, 55, 62, 66, 69, 73, 81, 89, 93, 93, 110, 116, 123, 130, 141, 159, 171, 300, 307, 308, 313, 319, 325, 330, 336, 346, 357, 447, 457, 464, 465, 484, 493, 845, 846, 854, 856, 905, 913, 935, 935], "q = (1, 0, 0)": [43, 46, 49, 53, 55, 65, 72, 73, 82, 86, 96, 117, 124, 133, 135, 140, 145, 161, 294, 300, 302, 315, 317, 327, 339, 344, 344, 360, 445, 446, 459, 472, 494, 500, 844, 845, 851, 853, 907, 908, 935, 936], "q = (1, 0, 1/2)": [48, 48, 59, 59, 68, 68, 78, 78, 93, 93, 98, 98, 114, 114, 136, 136, 154, 154, 300, 300, 313, 313, 319, 319, 341, 341, 351, 351, 446, 446, 465, 465, 495, 495, 845, 845, 857, 857, 906, 906, 935, 935]}, "dispersion_cm-1": {"(ζ, 0, 0)": {"ζ = 0": [0, 0, 0, 48, 52, 65, 70, 79, 83, 84, 93, 104, 112, 123, 140, 144, 159, 189, 295, 312, 319, 322, 325, 334, 335, 340, 341, 343, 441, 445, 463, 467, 497, 498, 836, 837, 845, 852, 916, 917, 931, 934], "ζ = 1/2*": [31, 38, 53, 55, 62, 63, 73, 75, 86, 90, 93, 93, 111, 121, 126, 144, 163, 177, 295, 308, 313, 316, 325, 329, 338, 339, 343, 353, 442, 445, 464, 469, 496, 497, 842, 842, 848, 853, 911, 912, 933, 935], "ζ = 1": [43, 46, 49, 53, 55, 65, 72, 73, 82, 86, 96, 117, 124, 133, 135, 140, 145, 161, 294, 300, 302, 315, 317, 327, 339, 344, 344, 360, 445, 446, 459, 472, 494, 500, 844, 845, 851, 853, 907, 908, 935, 936]}, "(0, ζ, 0)": {"ζ = 0": [0, 0, 0, 48, 52, 69, 69, 80, 83, 84, 89, 109, 111, 123, 141, 143, 159, 188, 295, 312, 319, 322, 328, 333, 335, 335, 341, 349, 442, 452, 455, 478, 480, 502, 835, 840, 846, 848, 913, 923, 931, 934], "ζ = 1/2*": [40, 47, 55, 61, 69, 74, 78, 80, 86, 94, 97, 101, 104, 126, 135, 143, 153, 174, 298, 305, 309, 312, 321, 329, 332, 336, 347, 355, 448, 452, 462, 469, 486, 492, 844, 849, 853, 856, 903, 913, 934, 935], "ζ = 1": [43, 46, 49, 53, 55, 65, 72, 73, 82, 86, 96, 117, 124, 133, 135, 140, 145, 161, 294, 300, 302, 315, 317, 327, 339, 344, 344, 360, 445, 446, 459, 472, 494, 500, 844, 845, 851, 853, 907, 908, 935, 936]}, "(0, 0, ζ)": {"ζ = 0": [0, 0, 0, 48, 52, 65, 70, 79, 84, 86, 93, 95, 121, 123, 140, 144, 159, 188, 295, 312, 319, 322, 325, 334, 335, 335, 343, 346, 441, 442, 463, 466, 498, 499, 835, 836, 844, 852, 917, 921, 932, 934], "ζ = 1/4*": [19, 19, 34, 44, 46, 70, 73, 82, 84, 86, 94, 96, 111, 120, 135, 137, 169, 187, 299, 311, 320, 321, 324, 332, 336, 337, 343, 346, 441, 442, 463, 465, 498, 499, 835, 836, 845, 851, 918, 921, 932, 933], "ζ = 1/2": [34, 34, 35, 35, 65, 65, 75, 75, 86, 86, 98, 98, 110, 110, 131, 131, 180, 180, 306, 306, 320, 320, 327, 327, 338, 338, 345, 345, 442, 442, 464, 464, 498, 498, 836, 836, 848, 848, 919, 919, 932, 932]}}, "density_of_states": {"bin_width_cm-1": 50, "percent_of_modes": [5, 21, 12, 5, 0, 2, 20, 2, 3, 10, 0, 0, 0, 0, 0, 0, 6, 4, 10]}, "mean_frequency_cm-1": 353, "mean_frequency_by_element_cm-1": {"Rb": 73, "Li": 437, "Mo": 290, "O": 418}, "debye_temperature_of_the_mean_frequency_K": 677, "widest_gap_cm-1": 326, "branch_groups": [{"branches": 18, "range_cm-1": [0, 189], "kinetic_energy_percent": {"O": 45, "Rb": 33, "Mo": 20}}, {"branches": 10, "range_cm-1": [294, 361], "kinetic_energy_percent": {"O": 82, "Mo": 10}}, {"branches": 6, "range_cm-1": [441, 509], "kinetic_energy_percent": {"Li": 83, "O": 15}}, {"branches": 4, "range_cm-1": [835, 859], "kinetic_energy_percent": {"O": 80, "Mo": 20}}, {"branches": 2, "range_cm-1": [902, 923], "kinetic_energy_percent": {"O": 81, "Mo": 18}}, {"branches": 2, "range_cm-1": [931, 936], "kinetic_energy_percent": {"O": 98}}], "zero_point_energy_meV_per_atom": 65.7, "vibrational_free_energy_meV_per_atom": {"50 K": 65, "100 K": 61, "200 K": 46, "298 K": 23, "600 K": -82, "1000 K": -277}, "vibrational_entropy_J_per_K_mol_atoms": {"50 K": 4.0, "100 K": 9.7, "200 K": 18.9, "298 K": 25.8, "600 K": 40.6, "1000 K": 52.6}, "isochoric_heat_capacity_J_per_K_mol_atoms": {"50 K": 6.2, "100 K": 10.5, "200 K": 15.9, "298 K": 19.0, "600 K": 22.8, "1000 K": 24.1}, "isochoric_specific_heat_at_298_K_J_per_g_K": 0.526, "mean_on_site_force_constant_N_per_m": {"Rb": 31, "Li": 82, "Mo": 1005, "O": 257}, "rms_displacement_along_one_axis_at_298_K_Å": {"Rb": 0.155, "Li": 0.137, "Mo": 0.111, "O": 0.16}, "rms_displacement_along_one_axis_at_0_K_Å": {"Rb": 0.056, "Li": 0.082, "Mo": 0.041, "O": 0.073}, "rms_displacement_by_axis_at_298_K_Å": {"Rb": {"a": 0.156, "b": 0.161, "c": 0.145}, "Li": {"a": 0.138, "b": 0.138, "c": 0.133}, "Mo": {"a": 0.113, "b": 0.113, "c": 0.105}, "O": {"a": 0.153, "b": 0.167, "c": 0.157}}}, "structure": {"cell": {"a": 9.717, "b": 5.668, "c": 10.034, "beta": 111.07}, "sites": [["Rb", "4a", 0, 0.2187, 0], ["Li", "4a", 0.1194, 0.2407, 0.3708], ["Mo", "4a", 0.2444, 0.2499, 0.7468], ["O", "4a", 0.1152, 0.0594, 0.7783], ["O", "4a", 0.2022, 0.4546, 0.2739], ["O", "4a", 0.236, 0.2118, 0.5693], ["O", "4a", 0.4243, 0.1851, 0.8661]], "relaxed_in": "r²SCAN", "starting_structure": "a calculated one from the Materials Project"}, "ground_state": {"method": "r²SCAN", "program": "dft", "energy_above_hull_meV_per_atom": 0, "magnetic_order": "none"}, "notes_on_the_results": {"notes": ["For the interpolation, each force constant, apart from the dipoles' part, which is summed by Ewald's method, is shared among its pair's periodic images, with weights that fall as the seventh power of their distance, and the shares are then adjusted to meet Born and Huang's conditions of rotational invariance and zero stress. That leaves the modes at the superlattice's own wavevectors as they were calculated.", "Calculated apart, the lowest mode is 17 cm⁻¹ at q = (1/4, 0, −1/8), where the interpolation gives 15.", "The optical frequencies at Γ are without the shift of the longitudinal modes, which takes none above the highest.", "The zone's boundary is listed only where a wave doubles the cell. The softest mode there has 42% of its kinetic energy on Rb, 34% on O and 22% on Mo. O moves furthest.", "The dispersion's lines are in the reciprocal axes of the conventional cell, and run from Γ up to the wave that doubles the primitive cell. A point with * is interpolated, which is least sure for the lowest branches, and can make a real mode imaginary, or an imaginary one real. At ζ = 0 the longitudinal modes have their shift for that direction."]}, "run_times": {"this_property": ["r²SCAN single point, 192 runs: from 8 s (14 atoms, 32 k-points) to 31 s (28 atoms, 16 k-points) on 4 vCPUs (AMD EPYC), summing to 69 min.", "r²SCAN single point, 21 runs (112 atoms, 12 k-points): 39 to 72 s each on 16 vCPUs (AMD EPYC), summing to 21 min.", "r²SCAN DFPT permittivity and Born charges with their ground state (14 atoms, 32 k-points, further k-points of its own for the field's response): 12 s on 16 vCPUs (AMD EPYC).", "phonopy, phonon spectrum and thermal properties from given force constants (14 atoms): 6 s on 4 vCPUs (AMD EPYC).", "phonopy, phonon spectrum and thermal properties from given force constants (14 atoms): 42 s on 1 vCPU (Intel Xeon).", "phonopy, phonon density of states from given force constants (14 atoms): 17 s on 1 vCPU (Intel Xeon).", "phonopy, phonon dispersion from given force constants (14 atoms): 1 s on 1 vCPU (Intel Xeon).", "Together these used 10 vCPU-hours."]}}